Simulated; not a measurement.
{"formula": "ReCl6", "space_group": "R-3", "property": "band gap", "method": {"name": "HSE06, without phonons or spin–orbit coupling", "program": "dft", "known_error": "In our one test on a magnet of a 4d or 5d metal HSE06's gap was about 2 eV wider than the measured one, and in 44 magnetic insulators of 3d metals it missed by 0.7 eV on average."}, "notes": ["The least direct gap is taken within one spin.", "HSE06's band edges were sought on its k-mesh, at points where the ground state's bands lie at or near their edges, and where its own levels pointed to a narrower gap. So a place that symmetry doesn't fix is usually taken from those bands, and is only rough.", "HSE06 with spin–orbit coupling isn't set up here for magnets.", "Spin–orbit coupling, which is left out, may change this gap.", "An atomic sphere holds only a third to three quarters of a 4d or 5d ion's spin.", "Coordinates of k are in the reciprocal axes of the conventional cell.", "The remaining notes are on the crystal's structure and ground state.", "The crystal's molecules are separate and have unpaired electrons, so the run could miss a gap that needs those to stay on their own molecules, or the molecules to distort or pair up.", "Without a U, r²SCAN+rVV10 can turn an insulating oxide or halide with moments into a metal.", "The magnetic orders were compared without spin–orbit coupling, which is strong on Re, and can change which is lowest.", "r²SCAN+rVV10 can give a metal moments that are too large, or that the real one lacks, and can choose the wrong order."], "caution": "The crystal's structure or ground state is in some doubt; see the notes after the results.", "structure": {"cell": {"a": 5.942, "c": 16.279}, "sites": [["Re", "3a", 0, 0, 0], ["Cl", "18f", 0.0049, 0.3163, 0.0806]], "relaxed_in": "r²SCAN+rVV10", "starting_structure": "a calculated one from the Materials Project"}, "values": {"band_gap_eV": 0.49, "gap_type": "indirect", "valence_top_at": "near k = (0.29, 0.19, 1.17)", "conduction_bottom_at": "zone-boundary point k = (0.5, 0, 0.5)", "least_direct_gap_eV": 0.72, "least_direct_gap_at": "near k = (0.59, −0.1, 0.06)", "band_gap_with_spin_orbit_eV": null, "sizes_of_the_largest_moments_within_atomic_spheres_μB": {"Re": 0.62}}, "ground_state": {"method": "r²SCAN+rVV10", "program": "dft", "energy_above_hull_meV_per_atom": 0, "band_gap_eV": 0.0, "band_gap_with_spin_orbit_eV": 0.0, "magnetic_order": "ferromagnetic"}, "notes_on_the_results": {"notes": ["Both edges belong to the majority spin.", "The remaining notes are on the crystal's structure and ground state.", "The Re ions lie on a symmetry axis and, by a rough count from the net moment, may have their d level partly filled. Uniform strains that split it led to no clearly lower state, but no run started from a Jahn–Teller distortion that alternates from ion to ion. So r²SCAN+rVV10 could have missed a gap that needs such a distortion, or an order of the orbitals or charges."]}, "run_times": {"this_property": ["HSE06 single point with band energies, 3 runs (7 atoms, 98 k-points, spin-polarised): from 30 s (bands at 18 k-points) to 35 s (bands at 19 k-points) on 16 vCPUs (AMD EPYC), summing to 96 s.", "PBEsol+U single point, 4 runs (7 atoms, 16 k-points, spin-polarised): 4 to 9 s each on 4 vCPUs (AMD EPYC), summing to 25 s.", "PBEsol+U search for the lowest filling of the orbitals (7 atoms, 16 k-points, spin-polarised, light settings): 24 s on 4 vCPUs (AMD EPYC).", "HSE06 single point with band energies (7 atoms, 98 k-points, bands at 10 k-points, spin-polarised): 3.6 min on 16 vCPUs (AMD EPYC).", "Together these used 86 vCPU-minutes."]}}